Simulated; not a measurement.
{"material": "amorphous Ge₃₀Se₄₈Te₂₂", "nominal_atomic_percent": {"Ge": 30.0, "Se": 48.0, "Te": 22.0}, "how_its_cells_were_made": "A learned potential (a NEP) cooled 6 melts of about 100 atoms (starting temperature 1200 K) at 0.7 K/ps, under 0.3 GPa, and another, PET-MAD, annealed them. VASP, in r²SCAN+rVV10 without spin, then relaxed each glass's atoms and volume at 0 K. The melts were cooled under a load, which was chosen to bring six trial glasses near their measured densities. So fast a quench leaves more disorder than a real glass has, and the composition may really crystallise or unmix.", "cells": 6, "density": {"method": "The volume that VASP's r²SCAN+rVV10 gave after the learned potential's quench.", "known_error": "It was about 4% under the measured density in 32 chalcogenide glasses and films.", "g_per_cm3": 4.6}, "thermal_conductivity": {"method": "Calculated by the harmonic theory of Allen and Feldman, in r²SCAN+rVV10 without spin, by our plane-wave PAW DFT code. That relaxed each cell's atoms again at its volume, to 0.003 eV/Å, and found its force constants by perturbation theory, at 300 eV and Γ. They were interpolated to 4×4×4 wavevectors, with the long-ranged forces of the Born charges. A mode's diffusivity sums its couplings to the others by the heat flux, and we gave that sum's delta function a Gaussian's standard deviation of 0.36 to 0.37 meV, which is four spacings of the lower half of the modes. The modes have Bose–Einstein statistics, and the structure is frozen at every temperature. Anharmonicity, the long free paths of sound waves, any electrons' heat and a film's interfaces are left out.", "known_error": "It usually reads low, and it failed its check on changes. For about 35 chalcogenide glasses and films at room temperature, it gave a median of about 0.75 of the measured value, and 0.6 to 1.15 for eight in ten. Most bulk selenides read about 0.7, as did Ge₂Sb₂Te₅, the best-measured film, while one laboratory's films and two Te-rich glasses mostly read high. It followed the changes among bulk Ge–Ga–Se glasses, but among like tellurides it did worse than assuming none. Other temperatures are unchecked, and many such glasses soften or crystallise below 600 K.", "numerical_tests": "In tests on about ten chalcogenide cells, another k-point moved the value at 300 K by up to 4%, and the recommended 500 eV by about 1% at most. Leaving out the Born charges' forces lowered it by 2 to 6%. VASP's force constants, with our own sum, gave 7% more in one cell. Twice the atoms moved GeSe₂'s by −1 ± 3%.", "cautions": ["Some of these results are doubtful; see the notes after them."], "at_300_k_w_per_m_k": 0.132, "its_standard_error_over_the_cells": 0.004, "by_cell_at_300_k_w_per_m_k": {"1": 0.12, "2": 0.134, "3": 0.132, "4": 0.124, "5": 0.15, "6": 0.13}, "thermal_diffusivity_at_300_k_mm2_per_s": 0.106, "by_temperature_w_per_m_k": {"100 K": 0.12, "150 K": 0.126, "200 K": 0.129, "250 K": 0.131, "300 K": 0.132, "400 K": 0.133, "500 K": 0.133, "600 K": 0.133}, "notes_on_the_results": {"cautions": ["In cell 4, some interpolated modes away from Γ are imaginary, and are left out."]}}, "minimum_thermal_conductivity": {"method": "Cahill and Pohl's formula, for comparison, with the speeds of sound from Voigt's averages of VASP's r²SCAN+rVV10 elastic constants. For those a learned potential proposed how the ions follow a strain.", "known_error": "It reads high. For about 35 chalcogenides, the value at 300 K was a median 1.3 times the measured one, and 1.1 to 2.1 for eight in ten. Such cells' Young's moduli average about 14% under the measured ones, so the speeds are probably a little low.", "longitudinal_and_transverse_speeds_km_per_s": [2.17, 1.23], "at_300_k_w_per_m_k": 0.25, "at_high_temperature_w_per_m_k": 0.26}, "thermodynamics": {"method": "Our harmonic sums over the same r²SCAN+rVV10 modes of our DFT code, at constant volume.", "known_error": "They weren't checked against measurements. They leave out anharmonicity, expansion, the glass transition and the configurational entropy.", "heat_capacity_j_per_g_k": {"100 K": 0.201, "150 K": 0.237, "200 K": 0.255, "250 K": 0.265, "300 K": 0.27, "400 K": 0.276, "500 K": 0.279, "600 K": 0.28}, "vibrational_entropy_at_300_k_j_per_k_and_mole_of_atoms": 42.2, "zero_point_energy_mev_per_atom": 25.9}, "vibrations": {"method": "Our sums over the same harmonic r²SCAN+rVV10 modes and Allen–Feldman diffusivities of our DFT code, with the cells pooled. A participation ratio is 1 where all atoms share a mode's energy equally.", "known_error": "They weren't checked against measurements. In four cells of various glasses, VASP's wavenumbers agreed within about 5 cm⁻¹ (root mean square). So small a cell describes the lowest band poorly, and overstates a localised mode's participation ratio.", "columns": ["per cent of the modes", "their mean diffusivity in mm²/s", "per cent of the conductivity at 300 K", "their mean participation ratio at Γ", "per cent of the infrared intensity at Γ, by the Born charges of every cell"], "by_wavenumber_per_cm": {"0 to 20": [2.7, 0.442, 11.9, 0.33, 0.3], "20 to 40": [9.0, 0.263, 23.4, 0.41, 1.2], "40 to 60": [11.3, 0.194, 21.6, 0.44, 2.4], "60 to 80": [12.2, 0.143, 17.2, 0.44, 2.8], "80 to 100": [10.5, 0.105, 10.9, 0.4, 4.1], "100 to 120": [7.2, 0.071, 5.0, 0.35, 4.1], "120 to 140": [4.2, 0.04, 1.6, 0.23, 2.5], "140 to 160": [3.8, 0.02, 0.7, 0.14, 4.0], "160 to 180": [4.8, 0.016, 0.7, 0.12, 4.1], "180 to 200": [4.6, 0.015, 0.6, 0.12, 4.7], "200 to 220": [4.5, 0.011, 0.4, 0.09, 7.2], "220 to 240": [4.9, 0.019, 0.8, 0.11, 13.6], "240 to 260": [5.8, 0.038, 1.9, 0.15, 22.4], "260 to 280": [5.0, 0.034, 1.5, 0.16, 11.8], "280 to 300": [5.8, 0.023, 1.1, 0.13, 9.0], "300 to 320": [3.1, 0.018, 0.5, 0.09, 5.8], "320 to 340": [0.4, 0.005, 0.0, 0.05, 0.2]}}, "dielectric_response": {"method": "Perturbation theory in r²SCAN+rVV10 by our DFT code, on one shifted k-point, with the ions' part from the harmonic modes at Γ. One soft mode can dominate that part in a cell, so these are medians over every cell.", "known_error": "These weren't checked against measurements, and defect levels in a quenched cell's gap can inflate them. In 99 chalcogenide cells the electronic constant was a median 6% above that of a method in VASP, and the static one 9%. In cells 2, 3, 4, 5 and 6, the program warned that the k-points may be too few for this response.", "electronic_dielectric_constant": 8.59, "static_dielectric_constant": 14.3, "mean_born_charges_e": {"Ge": 2.33, "Se": -1.41, "Te": -0.14}}, "run_times": ["r²SCAN+rVV10 relaxation, perturbation theory with a field and Allen–Feldman sums in our DFT code, 6 runs (100 atoms): 812 to 1,283 s each on 16 vCPUs (AMD EPYC)."]}